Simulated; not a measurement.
{"material": "amorphous SiO₂/largely crystalline HfO₂ with an oxide layer of 50% Mg and 50% Nb, at 10.9×10¹⁴ cations/cm²", "family": "thinner and thicker dipole layers between amorphous silica and largely crystalline hafnia", "design": {"dopant": "Mg", "codopant": "Nb", "share": 50, "cations": 12}, "added_cations_1e14_per_cm2": {"Mg": 5.44, "Nb": 5.44}, "method": "Learned potentials made this structure. NEP89 quenched the two films, and PET-MAD relaxed them, and then, with every mass set to 25 u, melted the middle of the stack at 5000 K, held it at 3200 K for 4.5 ps, cooled it to 1400 K in 9 ps and then to 100 K, and relaxed it. r²SCAN at 500 eV (PAW, Γ point, dipole correction) then relaxed it for up to 12 steps, towards 0.12 eV/Å. Atoms tagged 0 stayed where the potentials put them, and those tagged 2 moved as one body. The undoped stacks' and crystalline oxides' values were calculated beforehand in the DFT code, with the same PAW files. A threshold shift is the vacuum step of a blank, which is the same stack with a layer of HfO₂, less this stack's. The blank's layer has as many cations as this one. What HSE06 adds to the blank is taken from a blank with eight. No cell was tested for whether bonds still join the silica to the hafnia.", "check_against_measurements": "At this dose the method failed its check. With La, Al and Y, mean shifts from the blank were 0.37 V off, where predicting no shift gives 0.29, though the three came out in the measured order. From the stack with no layer, which wasn't the check's zero, they were 0.20 V off. The measured values were interpolated or scaled from other doses, and the other elements and quantities are unchecked at this one. Measured with Mg alone, in other stacks: −0.2 V (Ritzenthaler et al., ICICDT 2015) and −0.5 V (Sato et al., VLSI Symposium 2008), both at unknown doses. No measured shift was compared for Nb.", "limits": "There is no silicon channel, gate metal or fixed charge, and the layer was put at the interface by hand. The potentials have no explicit long-range electrostatics. PET-MAD's energies favour large dipoles more than r²SCAN's do, so it probably exaggerates differences between layers. The slab's free faces can set its gap. The melt's height is fixed by an assumed volume for each oxide, which the added thickness mostly repeats.", "note": "This is one small glass. Its step scatters from glass to glass by 0.6 to 1.2 V, depending on the layer, so only the mean of many is a prediction. A state's shares are as the DFT code divides it among the atoms, and another division would give other shares.", "zero_of_the_shifts": "The blank only adds HfO₂ to HfO₂, which should shift nothing, yet its vacuum step lies 0.41 ± 0.05 V from that of the stack with no layer, for an unknown cause. So the zero of these shifts is unsure by about that much, and those from the blank were mostly more negative than the measured ones. This layer's mean shift is negative from the blank and positive from the stack with no layer, so the calculation doesn't show which way it moves a threshold.", "threshold_shift_of_all_cells_V": {"mean": -0.16, "standard_error": 0.075, "cells": 128, "mean_from_the_stack_with_no_layer": 0.25}, "r2SCAN": {"vacuum_step_hafnia_less_silica_eV": -1.898, "slab_gap_eV": 2.852, "highest_filled_state_shares": {"O": 0.95, "Si": 0.04, "Hf": 0.0, "Nb": 0.0, "Mg": 0.02}, "lowest_empty_state_shares": {"O": 0.33, "Si": 0.0, "Hf": 0.06, "Nb": 0.6, "Mg": 0.0}, "threshold_shift_V": 0.44, "largest_force_left_eV_per_angstrom": 0.084, "dopants": {"Mg": {"effective_coordination_number": 4.21, "oxygen_bond_angstrom": 1.993, "share_of_its_oxygens_on_Si": 0.45, "share_of_its_oxygens_on_Hf": 0.35}, "Nb": {"effective_coordination_number": 4.57, "oxygen_bond_angstrom": 1.921, "share_of_its_oxygens_on_Si": 0.08, "share_of_its_oxygens_on_Hf": 0.65}}, "Si_O_Si_bridges": 43, "oxygens_on_one_Si": 10, "O_O_bonds": 0}, "structure_from_the_learned_potentials": {"cell_angstrom": [10.5, 10.5, 30.0], "elements": "O O O O O O O O O Si O O Si Si O Si Si Si O O O O O O O Si O O O O O Si O O O O O O O O O O Si Si Si O Si O O O Si O O O Si Si O O Si Si Si O Si O Si Si O O Si O Si Si O Hf O O O O O O O Hf Hf O O O Hf Hf O Hf O O O Hf Hf O Hf O O O Hf O O O O O O Hf O O O O Hf O O Hf O Hf Hf O O O O Hf O Hf O O O O O Hf O Hf Hf O Hf Hf O Hf O Hf O O Nb O O O O Mg O Nb O Mg Mg O O Nb O Nb O Mg O O O Mg O Nb Nb O Mg O O O O O O", "tags": "100100010010101110101101110110001101111000110010000000101110111110110000222121121221112121122211111112121211212221111122122112111222221221222122111111111111111111111111111111111", "positions_angstrom": [[4.179, 0.733, 9.649], [7.977, 2.748, 6.876], [0.426, 9.484, 7.459], [3.203, 9.193, 12.675], [2.584, 2.646, 5.749], [4.185, 0.449, 6.21], [9.515, 9.741, 5.272], [1.428, 5.681, 9.745], [2.039, 4.202, 7.775], [7.746, 1.691, 8.072], [1.838, 7.36, 11.555], [6.371, 1.012, 7.615], [2.549, 0.839, 9.521], [0.568, 9.525, 5.832], [5.836, 1.957, 17.471], [5.287, 4.998, 9.622], [1.24, 5.837, 11.328], [9.56, 9.828, 8.246], [6.609, 0.042, 10.176], [1.297, 8.131, 5.335], [8.461, 6.25, 10.126], [2.145, 9.848, 10.169], [8.597, 4.931, 5.635], [0.67, 9.674, 12.31], [7.543, 2.361, 9.533], [2.128, 2.825, 11.997], [0.085, 3.268, 6.247], [1.807, 7.921, 15.398], [5.655, 6.13, 10.709], [8.351, 9.051, 7.491], [9.152, 0.88, 8.076], [5.559, 10.349, 6.868], [3.672, 2.528, 12.473], [1.259, 2.241, 13.222], [2.138, 6.81, 7.511], [1.967, 2.008, 10.546], [9.654, 9.431, 9.76], [6.268, 2.163, 11.931], [5.301, 4.593, 12.807], [9.245, 4.48, 8.219], [2.243, 1.184, 7.901], [7.773, 6.522, 7.586], [8.778, 6.527, 11.703], [4.815, 8.781, 12.409], [9.147, 3.828, 6.711], [1.614, 5.299, 5.452], [5.003, 3.248, 11.966], [8.038, 7.598, 5.249], [1.598, 0.23, 5.499], [6.657, 4.666, 8.846], [1.607, 3.85, 6.257], [4.051, 5.562, 8.769], [10.165, 6.702, 6.615], [6.602, 9.758, 5.728], [7.202, 1.419, 10.768], [1.216, 6.734, 6.176], [5.673, 9.726, 13.394], [5.17, 7.266, 12.91], [5.19, 9.955, 9.62], [2.69, 1.112, 6.332], [5.946, 5.985, 12.289], [1.804, 5.874, 17.225], [1.908, 9.001, 11.564], [4.872, 8.867, 10.786], [0.479, 10.462, 16.581], [8.066, 5.465, 8.766], [4.809, 3.654, 10.404], [8.422, 1.089, 11.737], [8.619, 6.443, 6.213], [5.19, 9.317, 8.1], [2.451, 5.576, 8.523], [8.099, 9.102, 5.879], [5.498, 3.874, 22.933], [4.028, 7.374, 24.321], [2.732, 2.127, 24.696], [1.46, 0.345, 19.47], [5.174, 9.124, 24.746], [9.724, 3.848, 18.919], [1.61, 2.258, 21.064], [8.027, 3.875, 22.743], [6.954, 5.593, 21.095], [6.614, 5.624, 23.224], [1.363, 2.127, 23.221], [1.803, 3.665, 18.913], [1.784, 5.589, 21.105], [4.416, 0.466, 19.15], [1.365, 9.126, 23.218], [10.352, 5.806, 18.575], [10.426, 2.124, 24.747], [5.474, 9.133, 19.306], [0.42, 3.634, 15.788], [2.733, 9.128, 24.693], [2.731, 5.63, 24.695], [4.028, 0.374, 24.323], [2.89, 3.886, 20.622], [4.114, 9.065, 20.869], [8.346, 3.942, 20.567], [6.82, 9.115, 20.971], [9.355, 9.107, 20.94], [9.43, 9.996, 16.367], [0.261, 9.108, 19.47], [2.778, 7.376, 22.736], [9.336, 7.595, 18.846], [5.172, 5.623, 24.746], [1.251, 0.21, 15.132], [7.982, 5.627, 24.7], [9.39, 2.104, 20.713], [7.554, 1.474, 13.734], [0.248, 3.876, 22.934], [4.205, 5.752, 20.374], [0.249, 7.376, 22.933], [10.426, 9.126, 24.746], [9.278, 7.375, 24.326], [6.907, 0.486, 19.202], [9.412, 5.711, 20.481], [7.86, 0.428, 17.325], [4.371, 3.614, 19.066], [3.008, 0.328, 20.688], [4.027, 3.873, 24.324], [8.028, 0.375, 22.742], [9.42, 0.215, 18.893], [7.984, 2.127, 24.701], [8.029, 7.374, 22.742], [8.115, 7.356, 20.567], [4.173, 2.103, 20.955], [6.615, 2.126, 23.226], [1.586, 9.011, 21.098], [4.774, 5.573, 17.54], [3.779, 8.037, 18.608], [2.777, 0.376, 22.737], [5.5, 0.376, 22.934], [9.28, 0.374, 24.325], [0.249, 0.375, 22.93], [1.363, 5.627, 23.22], [2.852, 7.369, 20.561], [5.174, 2.124, 24.751], [6.616, 9.125, 23.223], [8.296, 0.362, 20.675], [5.502, 7.374, 22.933], [9.278, 3.875, 24.328], [7.983, 9.128, 24.699], [0.426, 2.142, 19.232], [2.775, 3.876, 22.74], [10.425, 5.626, 24.748], [9.183, 3.74, 16.086], [6.85, 3.908, 19.137], [4.216, 8.177, 15.905], [4.144, 0.228, 15.437], [6.894, 0.448, 15.449], [8.738, 8.683, 14.252], [6.49, 7.23, 19.171], [5.627, 5.468, 19.111], [8.523, 2.29, 17.059], [0.268, 0.624, 13.469], [1.667, 2.241, 15.359], [1.965, 4.47, 11.901], [8.812, 8.011, 12.343], [4.899, 1.876, 15.846], [0.73, 1.429, 17.238], [2.44, 7.627, 17.071], [5.821, 2.524, 14.425], [2.768, 9.454, 14.663], [10.23, 5.804, 11.916], [6.818, 2.156, 21.042], [7.143, 8.028, 15.089], [3.095, 4.328, 17.48], [6.283, 9.424, 17.35], [5.782, 9.12, 15.489], [5.515, 2.104, 19.536], [8.969, 0.031, 13.799], [9.295, 9.733, 11.548], [8.519, 3.067, 14.39], [1.182, 9.242, 17.457], [3.364, 2.939, 16.085], [9.17, 5.458, 16.901], [1.349, 7.336, 19.123], [7.543, 5.833, 12.541]]}, "structure_after_r2SCAN": {"cell_angstrom": [10.5, 10.5, 30.0], "elements": "O O O O O O O O O Si O O Si Si O Si Si Si O O O O O O O Si O O O O O Si O O O O O O O O O O Si Si Si O Si O O O Si O O O Si Si O O Si Si Si O Si O Si Si O O Si O Si Si O Hf O O O O O O O Hf Hf O O O Hf Hf O Hf O O O Hf Hf O Hf O O O Hf O O O O O O Hf O O O O Hf O O Hf O Hf Hf O O O O Hf O Hf O O O O O Hf O Hf Hf O Hf Hf O Hf O Hf O O Nb O O O O Mg O Nb O Mg Mg O O Nb O Nb O Mg O O O Mg O Nb Nb O Mg O O O O O O", "tags": "100100010010101110101101110110001101111000110010000000101110111110110000222121121221112121122211111112121211212221111122122112111222221221222122111111111111111111111111111111111", "positions_angstrom": [[4.174, 0.686, 9.673], [7.977, 2.748, 6.876], [0.426, 9.484, 7.459], [3.244, 9.089, 12.59], [2.584, 2.646, 5.749], [4.185, 0.449, 6.21], [9.515, 9.741, 5.272], [1.423, 5.63, 9.742], [2.039, 4.202, 7.775], [7.746, 1.691, 8.072], [1.858, 7.253, 11.56], [6.371, 1.012, 7.615], [2.546, 0.769, 9.503], [0.568, 9.525, 5.832], [5.882, 1.589, 17.412], [5.28, 4.97, 9.615], [1.242, 5.736, 11.327], [9.56, 9.828, 8.246], [6.62, 0.009, 10.156], [1.297, 8.131, 5.335], [8.465, 6.233, 10.13], [2.173, 9.744, 10.104], [8.597, 4.931, 5.635], [0.694, 9.557, 12.242], [7.554, 2.352, 9.538], [2.134, 2.72, 11.983], [0.085, 3.268, 6.247], [1.846, 7.575, 15.254], [5.637, 6.066, 10.737], [8.351, 9.051, 7.491], [9.152, 0.88, 8.076], [5.559, 10.349, 6.868], [3.685, 2.431, 12.428], [1.297, 2.104, 13.218], [2.138, 6.81, 7.511], [1.943, 1.906, 10.541], [9.656, 9.409, 9.751], [6.272, 2.102, 11.901], [5.304, 4.492, 12.816], [9.245, 4.48, 8.219], [2.243, 1.184, 7.901], [7.773, 6.522, 7.586], [8.791, 6.437, 11.714], [4.852, 8.686, 12.332], [9.147, 3.828, 6.711], [1.614, 5.299, 5.452], [5.004, 3.175, 11.928], [8.038, 7.598, 5.249], [1.598, 0.23, 5.499], [6.657, 4.666, 8.846], [1.607, 3.85, 6.257], [4.051, 5.562, 8.769], [10.165, 6.702, 6.615], [6.602, 9.758, 5.728], [7.222, 1.379, 10.75], [1.216, 6.734, 6.176], [5.757, 9.606, 13.292], [5.163, 7.181, 12.917], [5.202, 9.923, 9.614], [2.69, 1.112, 6.332], [5.95, 5.888, 12.306], [1.98, 5.51, 17.06], [1.93, 8.893, 11.496], [4.924, 8.768, 10.721], [0.522, 10.095, 16.454], [8.066, 5.465, 8.766], [4.806, 3.612, 10.378], [8.432, 1.014, 11.716], [8.619, 6.443, 6.213], [5.19, 9.317, 8.1], [2.451, 5.576, 8.523], [8.099, 9.102, 5.879], [5.594, 3.476, 22.803], [4.124, 6.977, 24.19], [2.828, 1.73, 24.565], [1.529, -0.032, 19.352], [5.271, 8.726, 24.616], [9.784, 3.461, 18.74], [1.694, 1.875, 20.933], [8.123, 3.478, 22.613], [7.043, 5.196, 20.964], [6.71, 5.226, 23.093], [1.46, 1.729, 23.09], [1.88, 3.31, 18.791], [1.862, 5.202, 20.966], [4.488, 0.069, 19.041], [1.461, 8.728, 23.088], [10.446, 5.433, 18.489], [10.522, 1.726, 24.617], [5.551, 8.731, 19.172], [0.44, 3.311, 15.784], [2.829, 8.731, 24.562], [2.827, 5.232, 24.564], [4.124, -0.024, 24.193], [2.973, 3.504, 20.5], [4.208, 8.664, 20.747], [8.426, 3.543, 20.432], [6.92, 8.724, 20.845], [9.46, 8.718, 20.84], [9.484, 9.568, 16.208], [0.345, 8.722, 19.344], [2.874, 6.978, 22.605], [9.426, 7.215, 18.753], [5.269, 5.226, 24.615], [1.268, -0.098, 15.01], [8.078, 5.229, 24.569], [9.474, 1.708, 20.556], [7.545, 1.287, 13.69], [0.344, 3.479, 22.803], [4.286, 5.372, 20.246], [0.345, 6.979, 22.802], [10.522, 8.728, 24.616], [9.375, 6.978, 24.195], [6.977, 0.088, 19.095], [9.494, 5.307, 20.356], [7.909, 0.039, 17.214], [4.457, 3.238, 18.985], [3.085, -0.074, 20.558], [4.123, 3.476, 24.193], [8.124, -0.022, 22.611], [9.48, -0.225, 18.75], [8.08, 1.73, 24.57], [8.125, 6.977, 22.611], [8.206, 6.974, 20.448], [4.252, 1.7, 20.852], [6.711, 1.728, 23.095], [1.683, 8.621, 20.962], [4.949, 5.146, 17.393], [3.876, 7.636, 18.484], [2.874, -0.022, 22.607], [5.596, -0.022, 22.803], [9.376, -0.024, 24.194], [0.345, -0.022, 22.799], [1.459, 5.23, 23.089], [2.942, 6.98, 20.418], [5.27, 1.727, 24.62], [6.712, 8.728, 23.093], [8.389, -0.047, 20.545], [5.598, 6.977, 22.802], [9.374, 3.477, 24.197], [8.079, 8.73, 24.568], [0.515, 1.777, 19.104], [2.871, 3.478, 22.609], [10.521, 5.228, 24.618], [9.212, 3.421, 16.11], [6.937, 3.523, 19.013], [4.256, 7.822, 15.789], [4.155, -0.13, 15.349], [6.892, 0.152, 15.373], [8.872, 8.563, 14.319], [6.594, 6.849, 19.056], [5.726, 5.082, 18.995], [8.56, 1.875, 16.976], [0.289, 0.5, 13.384], [1.697, 1.944, 15.32], [1.96, 4.361, 11.886], [8.86, 7.903, 12.371], [4.937, 1.5, 15.786], [0.758, 1.052, 17.132], [2.528, 7.274, 16.908], [5.806, 2.263, 14.398], [2.766, 9.153, 14.557], [10.233, 5.689, 11.91], [6.91, 1.77, 20.918], [7.22, 7.774, 14.961], [3.225, 3.974, 17.382], [6.313, 9.063, 17.219], [5.814, 8.796, 15.341], [5.589, 1.702, 19.433], [9.005, -0.104, 13.74], [9.277, 9.62, 11.546], [8.512, 2.855, 14.409], [1.264, 8.9, 17.323], [3.405, 2.549, 16.05], [9.242, 5.168, 16.86], [1.442, 6.959, 18.97], [7.547, 5.732, 12.526]]}, "run_times": ["melt and quench of 2 cells with the learned potential PET-MAD, 64 runs (177 atoms): 2,523 to 6,088 s each on 4 vCPUs (AMD EPYC, Intel Xeon).", "r²SCAN relaxation, 128 runs (177 atoms): 108 to 919 s each on 16 vCPUs (AMD EPYC, Intel Xeon).", "HSE06 single point, 4 runs (177 atoms): 481 to 632 s each on 16 vCPUs (AMD EPYC)."]}